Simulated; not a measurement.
{"formula": "Ba3Mn2O6", "space_group": "I4/mmm", "property": "electric field gradients and quadrupole couplings", "method": {"name": "r²SCAN+U (U = 1.7 eV on Mn)", "program": "dft", "known_error": "In our tests on 74 crystals, none a known magnet or with a U, 83 quadrupole couplings lay typically 10% from the measured ones, but small ones can be far off, and in four salts with nearly degenerate d orbitals Fe's Mössbauer splittings were mostly 1.6 to 3 times too large."}, "notes": ["The gradients are for atoms at rest. Vzz is the tensor's principal value of largest size. A coupling is the size of eQVzz/h, for the isotope's tabulated quadrupole moment Q (Stone, IAEA, INDC(NDS)-0833, 2021). A site's number counts its element's sites in the structure's order.", "The gradients are those of the magnetic state, whose order, uneven filling of the orbitals or slight distortion can give a site a gradient or an asymmetry that the structure's symmetry forbids. Where it makes a site's atoms differ, the largest is given. An NQR line leaves out the hyperfine field of that order, which would split it.", "The remaining notes are on the crystal's structure and ground state.", "r²SCAN+U can choose the wrong magnetic order, or give one to a crystal that really has none."], "caution": "Some of these results are doubtful; see the notes after them.", "structure": {"cell": {"a": 3.948, "c": 21.745}, "sites": [["Ba", "2a", 0, 0, 0], ["Ba", "4e", 0, 0, 0.1831], ["Mn", "4e", 0, 0, 0.3995], ["O", "4e", 0, 0, 0.3084], ["O", "8g", 0, 0.5, 0.0872]], "relaxed_in": "r²SCAN+U (U = 1.7 eV on Mn)", "starting_structure": "a calculated one from the Alexandria database"}, "values": {"sites": {"Ba1": {"Vzz_1e21_V_per_m2": -23.6, "asymmetry": 0.0, "isotope": "137Ba", "quadrupole_coupling_size_MHz": 135, "highest_NQR_line_MHz": 67.4}, "Ba2": {"Vzz_1e21_V_per_m2": -0.16, "asymmetry": 0.0, "isotope": "137Ba", "quadrupole_coupling_size_MHz": 0.903, "highest_NQR_line_MHz": 0.452}, "Mn": {"Vzz_1e21_V_per_m2": -3.31, "asymmetry": 0.0, "Vzz_axis": "along c (towards a neighbouring O)", "isotope": "55Mn", "quadrupole_coupling_size_MHz": 26.4, "highest_NQR_line_MHz": 7.92}, "O1": {"Vzz_1e21_V_per_m2": 4.02, "asymmetry": 0.0, "isotope": "17O", "quadrupole_coupling_size_MHz": 2.49, "highest_NQR_line_MHz": 0.746}, "O2": {"Vzz_1e21_V_per_m2": 10.3, "asymmetry": 0.54, "isotope": "17O", "quadrupole_coupling_size_MHz": 6.35, "highest_NQR_line_MHz": 1.81}}}, "ground_state": {"method": "r²SCAN+U", "program": "dft", "energy_above_hull_meV_per_atom": 56, "magnetic_order": "antiferromagnetic", "kind_of_order_is_decided_in_this_method": false}, "notes_on_the_results": {"notes": ["At Mn, a coarser mesh of k-points changes the gradient by 8%.", "By Löwdin's projections, Mn's d orbitals hold 5.10 electrons, and dxy + dx²−y² − (dxz + dyz)/2 − dz² is −0.29, with z along the axis of Vzz. These counts move charge from anions to cations, so they compare only between sites with like neighbours, and to about 0.03 electron. A positive imbalance makes Vzz more positive, but uneven p orbitals, which aren't counted, often outweigh it.", "At Ba1, Ba2, O1 and O2, a coarser mesh of k-points may change the gradient by up to a quarter, or by 0.04 × 10²¹ V/m² where it is small.", "The remaining notes are on the crystal's structure and ground state.", "The Mn ions lie on a symmetry axis and, by a rough count from the net moment, may have their d level partly filled, and no run started from a Jahn–Teller distortion that alternates from ion to ion. So r²SCAN+U could have missed a gap that needs such a distortion, or an order of the orbitals or charges.", "The electrons with a U may settle in several states, and this is the lowest that a search found in this cell.", "The crystal comes out as a metal with its U, which suits insulators: a U favours moments, and an order of charges or orbitals that would open a gap can be missed."]}, "run_times": {"this_property": ["r²SCAN+U single point with electric field gradients, 2 runs (22 atoms, spin-polarised): 28 s (324 k-points) and 35 s (512 k-points) on 16 vCPUs (AMD EPYC).", "r²SCAN+U single point (22 atoms, 400 k-points, spin-polarised): 47 s on 16 vCPUs (AMD EPYC).", "Together these used 29 vCPU-minutes."]}}